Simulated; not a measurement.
{"formula": "ZnScMo3O8", "space_group": "Cc", "property": "phonon spectrum", "method": {"name": "harmonic phonons by finite displacements in r²SCAN+U", "program": "The DFT code for the forces and phonopy 4.13 for the interpolation, with our own scripts for the force constants and sums", "known_error": "In our tests of r²SCAN on magnetic insulators, mostly with a U, the highest optical frequency at Γ, without any longitudinal shift, was typically 1% from the measured one and at worst 35% (17 crystals), and the entropy, which lacks the spins' part, up to 22% too low (4)."}, "notes": ["The force constants are from frozen waves at 6 distinct wavevectors, on a superlattice that is at least 12 Å across.", "The LO–TO splitting is from Born charges and ε∞ found by perturbation theory with PBEsol+U, on the crystal as relaxed in PBEsol+U, with a U of 4.38 eV on Mo, so the longitudinal modes and the highest frequency are less sure than the rest.", "The optical frequencies at Γ are without the shift of the longitudinal modes.", "The sums over the modes are given whether or not the crystal survives to each temperature, and leave out anharmonicity, thermal expansion and the spins' part.", "An instability between the calculated wavevectors could be missed, as could a weak one to a uniform strain.", "The Debye temperature is that of a Debye spectrum with the same mean frequency, and can lie far from the usual one, which rests on the sound waves.", "The dispersion's lines are in the reciprocal axes of the conventional cell, and run from Γ up to the wave that doubles the primitive cell. A point with * is interpolated, which is least sure for the lowest branches, and can make a real mode imaginary. At ζ = 0 the longitudinal modes have their shift for that direction.", "Wavevectors q are in the reciprocal axes of the conventional cell. After ≡ comes the shortest equivalent one.", "The remaining notes are on the crystal's structure and ground state.", "The gap in r²SCAN+U may be too narrow, but a U on Mo or W can also open a gap in a crystal that is really a metal.", "r²SCAN+U can choose the wrong magnetic order, or give one to a crystal that really has none.", "With a U, an order of the d orbitals can distort a crystal far more than it really does."], "caution": "Some of these results are doubtful; see the notes after them.", "values": {"has_imaginary_modes": false, "highest_frequency_cm-1": 741, "optical_frequencies_at_gamma_cm-1": [84, 84, 122, 126, 130, 132, 135, 140, 140, 148, 155, 170, 172, 172, 179, 186, 190, 210, 212, 227, 228, 231, 246, 260, 266, 282, 286, 289, 298, 310, 313, 341, 352, 355, 361, 372, 374, 392, 399, 418, 424, 426, 432, 433, 437, 443, 445, 448, 462, 464, 467, 467, 471, 476, 479, 481, 498, 498, 512, 517, 530, 532, 542, 558, 561, 563, 568, 578, 588, 620, 630, 631, 639, 686, 737], "highest_longitudinal_frequency_at_gamma_cm-1": 740, "frequencies_at_zone_boundary_cm-1": {"q = (0, 0, 1/2)": [49, 49, 53, 53, 96, 96, 123, 123, 130, 130, 144, 144, 165, 165, 171, 171, 175, 175, 190, 190, 200, 200, 226, 226, 238, 238, 262, 262, 297, 297, 304, 304, 319, 319, 349, 349, 358, 358, 372, 372, 395, 395, 420, 420, 431, 431, 440, 440, 443, 443, 463, 463, 466, 466, 473, 473, 481, 481, 496, 496, 512, 512, 529, 529, 539, 539, 556, 556, 569, 569, 599, 599, 629, 629, 634, 634, 738, 738], "q = (1, 0, 0) ≡ (0, 1, 0)": [78, 85, 89, 102, 109, 111, 120, 125, 135, 136, 137, 143, 159, 162, 166, 172, 178, 183, 199, 202, 204, 216, 218, 225, 228, 233, 237, 239, 265, 268, 283, 296, 311, 316, 321, 331, 369, 380, 390, 395, 402, 408, 412, 418, 422, 423, 432, 432, 439, 445, 453, 455, 468, 470, 478, 478, 483, 497, 500, 512, 514, 520, 525, 531, 540, 549, 551, 559, 561, 578, 618, 621, 627, 648, 652, 654, 681, 704], "q = (1/2, 1/2, 0)": [81, 86, 92, 104, 107, 110, 117, 122, 129, 137, 145, 148, 158, 161, 170, 171, 176, 176, 187, 200, 204, 217, 219, 228, 231, 234, 253, 264, 268, 272, 285, 295, 306, 317, 325, 340, 364, 376, 393, 401, 402, 405, 410, 419, 422, 425, 430, 434, 436, 440, 448, 459, 471, 473, 477, 485, 488, 493, 506, 509, 517, 520, 526, 531, 532, 540, 550, 559, 567, 594, 613, 624, 627, 632, 650, 652, 691, 708], "q = (1/2, 1/2, 1/2)": [85, 88, 91, 96, 104, 108, 113, 121, 137, 140, 147, 152, 156, 161, 166, 178, 180, 186, 190, 190, 198, 210, 218, 230, 232, 236, 250, 261, 267, 272, 288, 292, 309, 314, 332, 336, 367, 373, 393, 398, 403, 406, 411, 420, 424, 425, 428, 434, 435, 437, 453, 461, 469, 473, 478, 482, 486, 490, 504, 508, 516, 519, 529, 533, 534, 540, 550, 559, 567, 594, 614, 618, 624, 643, 648, 654, 683, 710], "q = (1, 0, 1/2) ≡ (0, 1, 1/2)": [86, 86, 93, 93, 105, 105, 123, 123, 135, 135, 143, 143, 163, 163, 174, 174, 180, 180, 192, 192, 212, 212, 218, 218, 233, 233, 241, 241, 264, 264, 289, 289, 312, 312, 330, 330, 375, 375, 392, 392, 403, 403, 419, 419, 422, 422, 432, 432, 439, 439, 459, 459, 469, 469, 476, 476, 489, 489, 504, 504, 516, 516, 524, 524, 549, 549, 557, 557, 570, 570, 618, 618, 639, 639, 652, 652, 693, 693]}, "dispersion_cm-1": {"(ζ, 0, 0)": {"ζ = 0": [0, 0, 0, 84, 85, 123, 125, 130, 133, 135, 140, 140, 151, 155, 172, 172, 172, 179, 186, 190, 210, 213, 227, 228, 231, 246, 261, 266, 283, 286, 295, 298, 310, 313, 341, 353, 355, 362, 374, 392, 393, 400, 424, 424, 431, 432, 437, 437, 445, 446, 459, 464, 466, 467, 470, 477, 479, 479, 496, 498, 509, 512, 517, 530, 537, 542, 558, 561, 568, 570, 588, 618, 630, 631, 639, 669, 704, 737], "ζ = 1/2*": [81, 81, 95, 107, 109, 120, 121, 123, 125, 135, 147, 147, 155, 158, 158, 167, 168, 185, 190, 197, 210, 215, 222, 227, 239, 240, 257, 257, 265, 271, 286, 293, 308, 311, 329, 337, 368, 375, 395, 395, 403, 404, 416, 416, 424, 424, 431, 431, 437, 440, 452, 461, 468, 469, 478, 479, 488, 493, 505, 506, 516, 521, 528, 534, 539, 540, 546, 552, 585, 585, 610, 621, 630, 632, 648, 652, 696, 704], "ζ = 1": [78, 85, 89, 102, 109, 111, 120, 125, 135, 136, 137, 143, 159, 162, 166, 172, 178, 183, 199, 202, 204, 216, 218, 225, 228, 233, 237, 239, 265, 268, 283, 296, 311, 316, 321, 331, 369, 380, 390, 395, 402, 408, 412, 418, 422, 423, 432, 432, 439, 445, 453, 455, 468, 470, 478, 478, 483, 497, 500, 512, 514, 520, 525, 531, 540, 549, 551, 559, 561, 578, 618, 621, 627, 648, 652, 654, 681, 704]}, "(0, ζ, 0)": {"ζ = 0": [0, 0, 0, 84, 84, 122, 126, 131, 132, 135, 140, 143, 148, 155, 170, 172, 173, 179, 186, 190, 212, 213, 227, 228, 231, 246, 260, 266, 282, 288, 289, 298, 310, 314, 341, 352, 361, 369, 372, 381, 397, 399, 417, 426, 427, 433, 433, 443, 444, 448, 462, 462, 466, 467, 471, 476, 477, 481, 496, 497, 511, 517, 520, 532, 533, 551, 558, 561, 563, 578, 588, 620, 629, 631, 639, 664, 686, 740], "ζ = 1/2*": [45, 49, 91, 93, 101, 112, 121, 124, 131, 137, 143, 148, 150, 155, 159, 170, 174, 185, 189, 200, 207, 208, 220, 225, 237, 240, 252, 255, 272, 285, 288, 300, 304, 307, 333, 338, 367, 377, 385, 388, 400, 405, 413, 419, 424, 428, 431, 439, 442, 444, 457, 459, 464, 471, 476, 476, 483, 488, 497, 505, 515, 520, 522, 531, 534, 547, 556, 560, 564, 574, 610, 619, 630, 638, 646, 659, 685, 720], "ζ = 1": [78, 85, 89, 102, 109, 111, 120, 125, 135, 136, 137, 143, 159, 162, 166, 172, 178, 183, 199, 202, 204, 216, 218, 225, 228, 233, 237, 239, 265, 268, 283, 296, 311, 316, 321, 331, 369, 380, 390, 395, 402, 408, 412, 418, 422, 423, 432, 432, 439, 445, 453, 455, 468, 470, 478, 478, 483, 497, 500, 512, 514, 520, 525, 531, 540, 549, 551, 559, 561, 578, 618, 621, 627, 648, 652, 654, 681, 704]}, "(0, 0, ζ)": {"ζ = 0": [0, 0, 0, 84, 84, 122, 125, 130, 132, 135, 140, 140, 148, 155, 171, 172, 172, 179, 186, 190, 210, 213, 227, 228, 231, 248, 266, 266, 283, 286, 298, 310, 313, 328, 341, 355, 358, 361, 372, 374, 392, 400, 419, 424, 430, 432, 436, 437, 444, 445, 461, 464, 466, 467, 471, 477, 479, 480, 497, 498, 512, 512, 522, 530, 532, 542, 558, 561, 568, 570, 588, 610, 620, 630, 631, 639, 734, 737], "ζ = 1/4*": [25, 26, 51, 73, 74, 121, 123, 127, 131, 132, 142, 145, 155, 158, 171, 172, 172, 177, 187, 192, 203, 209, 226, 227, 234, 244, 263, 264, 290, 290, 304, 307, 312, 326, 343, 355, 356, 360, 372, 373, 393, 398, 419, 422, 430, 431, 438, 438, 444, 444, 462, 464, 466, 466, 471, 475, 480, 481, 496, 497, 512, 512, 525, 530, 535, 541, 557, 558, 569, 570, 592, 606, 624, 630, 631, 638, 735, 738], "ζ = 1/2": [49, 49, 53, 53, 96, 96, 123, 123, 130, 130, 144, 144, 165, 165, 171, 171, 175, 175, 190, 190, 200, 200, 226, 226, 238, 238, 262, 262, 297, 297, 304, 304, 319, 319, 349, 349, 358, 358, 372, 372, 395, 395, 420, 420, 431, 431, 440, 440, 443, 443, 463, 463, 466, 466, 473, 473, 481, 481, 496, 496, 512, 512, 529, 529, 539, 539, 556, 556, 569, 569, 599, 599, 629, 629, 634, 634, 738, 738]}}, "density_of_states": {"bin_width_cm-1": 40, "percent_of_modes": [0, 2, 6, 9, 8, 7, 5, 6, 3, 5, 11, 9, 7, 8, 3, 5, 2, 2, 0]}, "mean_frequency_cm-1": 361, "mean_frequency_by_element_cm-1": {"Zn": 180, "Sc": 264, "Mo": 226, "O": 447}, "debye_temperature_of_the_mean_frequency_K": 693, "widest_gap_cm-1": 0, "zero_point_energy_meV_per_atom": 67.2, "vibrational_free_energy_meV_per_atom": {"50 K": 67, "100 K": 66, "200 K": 58, "298 K": 42, "600 K": -41, "1000 K": -206}, "vibrational_entropy_J_per_K_mol_atoms": {"50 K": 1.0, "100 K": 4.1, "200 K": 11.6, "298 K": 18.4, "600 K": 33.3, "1000 K": 45.5}, "isochoric_heat_capacity_J_per_K_mol_atoms": {"50 K": 2.4, "100 K": 7.1, "200 K": 14.8, "298 K": 19.0, "600 K": 23.2, "1000 K": 24.3}, "isochoric_specific_heat_at_298_K_J_per_g_K": 0.47, "mean_on_site_force_constant_N_per_m": {"Zn": 149, "Sc": 213, "Mo": 405, "O": 208}, "rms_displacement_along_one_axis_at_298_K_Å": {"Zn": 0.078, "Sc": 0.073, "Mo": 0.067, "O": 0.08}, "rms_displacement_along_one_axis_at_0_K_Å": {"Zn": 0.041, "Sc": 0.042, "Mo": 0.033, "O": 0.054}, "rms_displacement_by_axis_at_298_K_Å": {"Zn": {"a": 0.078, "b": 0.077, "c": 0.079}, "Sc": {"a": 0.075, "b": 0.075, "c": 0.067}, "Mo": {"a": 0.066, "b": 0.065, "c": 0.069}, "O": {"a": 0.077, "b": 0.078, "c": 0.084}}}, "structure": {"cell": {"a": 6.078, "b": 10.665, "c": 9.732, "beta": 90.52}, "sites": [["Zn", "4a", 0, 0.165, 0], ["Sc", "4a", 0.0054, 0.1682, 0.6017], ["Mo", "4a", 0.2354, 0.4203, 0.8175], ["Mo", "4a", 0.2381, 0.0865, 0.3234], ["Mo", "4a", 0.4983, 0.1624, 0.8185], ["O", "4a", 0.0055, 0.3304, 0.7179], ["O", "4a", 0.2202, 0.2489, 0.4521], ["O", "4a", 0.2516, 0.0876, 0.7195], ["O", "4a", 0.2538, 0.4144, 0.2208], ["O", "4a", 0.2745, 0.26, 0.9446], ["O", "4a", 0.4829, 0.484, 0.9534], ["O", "4a", 0.4837, 0.3296, 0.7009], ["O", "4a", 0.4905, 0.0005, 0.9324]], "relaxed_in": "r²SCAN+U (U = 2.7 eV on Mo)", "starting_structure": "a calculated one from the Materials Project"}, "ground_state": {"method": "r²SCAN+U", "program": "dft", "energy_above_hull_meV_per_atom": 63, "magnetic_order": "antiferromagnetic", "kind_of_order_is_decided_in_this_method": false}, "notes_on_the_results": {"notes": ["The zone's boundary is listed only where a wave doubles the cell. The softest mode there has 58% of its kinetic energy on Mo, 22% on O and 11% on Zn.", "The spectrum has no gap wider than 6 cm⁻¹.", "The forces are those of its calculated antiferromagnetic order at 0 K.", "Its d or f orbitals are ordered, and how its modes split depends on which of their states the search found.", "The remaining notes are on the crystal's structure and ground state.", "The crystal's relaxation began in space group P6_3mc with 26 atoms in the primitive cell, and didn't keep that symmetry.", "The magnetic order is undecided, since the lowest states are too close to rank with confidence.", "Against the structure on which the magnetic orders were first compared, the lowest one's relaxation strains the crystal by up to 2.9% and shifts atoms by up to 0.06 Å.", "A U works against bonds between atoms of Mo or W, and favours moments in their place. In this crystal, atoms of Mo or W have moments, and their polyhedra share edges or faces. Not all such neighbours really bond. But if these do, their moments, their couplings and the gap may be false, and a form with shorter bonds may be more stable. An oxide may also seem much more stable than it is: of 36 with such moments, the U lowered the energy above the hull in 28, and by over 100 meV per atom in 11."]}, "run_times": {"this_property": ["r²SCAN+U single point, 355 runs (spin-polarised): from 1.8 min (52 atoms, 48 k-points) to 8.2 min (104 atoms, 24 k-points) on 16 vCPUs (AMD EPYC), summing to 27 h.", "PBEsol+U single point, 3 runs (52 atoms, spin-polarised): from 14 s (16 k-points) to 48 s (60 k-points) on 16 vCPUs (AMD EPYC), summing to 95 s.", "PBEsol+U search for the lowest filling of the orbitals (52 atoms, 4 k-points, spin-polarised, light settings): 2.0 min on 16 vCPUs (AMD EPYC).", "PBEsol+U relaxation (52 atoms, 16 k-points, spin-polarised, 9 steps): 62 s on 16 vCPUs (AMD EPYC).", "PBEsol+U single point with band energies, 2 runs (52 atoms, 60 k-points, spin-polarised): 2.3 min (bands at 29 k-points) and 2.9 min (bands at 69 k-points) on 16 vCPUs (AMD EPYC).", "PBEsol+U DFPT permittivity and Born charges with their ground state (52 atoms, 24 k-points, 96-point k-mesh for the field's response in a reduced basis, spin-polarised): 16 min on 32 vCPUs (AMD EPYC).", "phonopy, phonon spectrum and thermal properties from given force constants (26 atoms): 14 s on 4 vCPUs (AMD EPYC).", "phonopy, phonon density of states from given force constants (26 atoms): 8 s on 4 vCPUs (AMD EPYC).", "phonopy, phonon dispersion from given force constants (26 atoms): 3 s on 4 vCPUs (AMD EPYC).", "Together these used 440 vCPU-hours."]}}